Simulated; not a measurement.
{"formula": "C8H4O4Sn", "space_group": "C2", "property": "one free layer's structure and bands, and the energy to peel it off the crystal", "method": {"name": "r²SCAN+rVV10, with HSE06 for the gap that is marked so", "program": "dft", "known_error": "In our tests its exfoliation energies lay within the wide scatter of measurements for three crystals and 35% under the one measurement for a fourth, the gaps of 11 monolayers were on average a fifth narrower than tunnelling spectra give on a substrate (which itself narrows them), and the ionisation energies of three dichalcogenides were within 0.15 eV of the usual values on a substrate, so that with the narrow gaps their affinities came out 0.4 to 0.6 eV too large, while wide-gap BN's ionisation energy was 1.5 eV too small. Those tests were all without HSE06."}, "notes": ["Here k is in the reciprocal vectors of the layer's cell.", "The layer's other figures leave out spin–orbit coupling.", "The shortest contact between the crystal's layers is H–H.", "The layer was relaxed with about 14 Å of vacuum between its images, keeping its symmetry, and wasn't tested for distortions or unstable vibrations. Its cell is converged to about 0.3% by its stress, with any steps made between relaxations in fixed cells.", "The space group and the ground state are the bulk crystal's, as are the sizes of the errors in the later notes, though their warnings about the method hold for the layer too.", "The remaining notes are on the crystal's structure and ground state.", "The gap in r²SCAN+rVV10 is typically 20 to 30% too narrow, by our tests."], "caution": "Some of these results are doubtful; see the notes after them.", "values": {"exfoliation_energy_meV_per_Å2": 10.7, "exfoliation_energy_meV_per_atom": 11, "layer_band_gap_eV": 2.68, "layer_gap_is_direct": null, "layer_least_direct_gap_eV": 2.69, "layer_least_direct_gap_at": "k = (0.5, 0)", "layer_band_gap_hse06_eV": 3.47, "layer_band_gap_with_spin_orbit_eV": 2.68, "layer_ionisation_energy_eV": 5.16, "layer_electron_affinity_eV": 2.48, "layer_magnetic_order": "none", "layer_thickness_between_outermost_nuclei_Å": 10.79, "layer_strain_when_freed_percent": {"least": -1.1, "greatest": -0.3}, "layer_spacing_in_the_crystal_Å": 11.13, "shortest_contact_between_layers_Å": 2.4}, "structure": {"free_layer": {"layer_group_in_its_standard_setting": "c211", "cell": {"a": 4.729, "b": 7.421, "gamma": 108.58}, "columns": ["element", "x", "y", "height_Å"], "atoms": [["Sn", 0.1007, 0.2345, -0.505], ["Sn", 0.8661, 0.7655, 0.505], ["H", 0.1088, 0.7909, -5.395], ["H", 0.0672, 0.1137, -5.05], ["H", 0.8022, 0.521, -4.045], ["H", 0.711, 0.1596, -3.374], ["H", 0.5515, 0.8404, 3.374], ["H", 0.2813, 0.479, 4.045], ["H", 0.9535, 0.8863, 5.05], ["H", 0.3179, 0.2091, 5.395], ["C", 0.9528, 0.8132, -4.67], ["C", 0.9299, 0.9937, -4.479], ["C", 0.7792, 0.6605, -3.918], ["C", 0.7329, 0.0206, -3.535], ["C", 0.5841, 0.6875, -2.955], ["C", 0.5599, 0.8691, -2.759], ["C", 0.4044, 0.5164, -2.189], ["C", 0.3514, 0.9048, -1.752], ["C", 0.4466, 0.0952, 1.752], ["C", 0.888, 0.4836, 2.189], ["C", 0.6908, 0.1309, 2.759], ["C", 0.8965, 0.3125, 2.955], ["C", 0.7123, 0.9794, 3.535], ["C", 0.1187, 0.3394, 3.918], ["C", 0.9362, 0.0063, 4.479], ["C", 0.1397, 0.1868, 4.67], ["O", 0.183, 0.4006, -2.721], ["O", 0.3688, 0.0759, -1.545], ["O", 0.1759, 0.7611, -1.171], ["O", 0.4914, 0.485, -1.014], ["O", 0.0064, 0.515, 1.014], ["O", 0.4148, 0.2389, 1.171], ["O", 0.2929, 0.9241, 1.545], ["O", 0.7824, 0.5994, 2.721]], "relaxed_in": "r²SCAN+rVV10"}, "bulk_crystal": {"cell": {"a": 14.114, "b": 4.783, "c": 12.671, "beta": 118.56}, "sites": [["Sn", "4c", 0.1362, -0.0147, 0.045], ["H", "4c", 0.0849, 0.0389, 0.6417], ["H", "4c", 0.0999, 0.2273, 0.473], ["H", "4c", 0.2079, 0.6442, 0.296], ["H", "4c", 0.247, 0.0349, 0.4395], ["C", "4c", 0.0199, 0.3993, 0.1557], ["C", "4c", 0.02, 0.9506, 0.6536], ["C", "4c", 0.0401, 0.6277, 0.244], ["C", "4c", 0.0428, 0.739, 0.7377], ["C", "4c", 0.0839, 0.057, 0.4101], ["C", "4c", 0.1445, 0.7332, 0.3102], ["C", "4c", 0.1572, 0.6424, 0.8043], ["C", "4c", 0.1663, 0.9492, 0.3916], ["O", "4c", 0.0736, 0.2927, 0.8946], ["O", "4c", 0.0969, 0.3326, 0.1366], ["O", "4c", 0.1935, 0.4832, 0.7549], ["O", "4c", 0.2189, 0.742, 0.9101]], "relaxed_in": "r²SCAN+rVV10", "starting_structure": "a measured one from the Crystallography Open Database"}}, "ground_state": {"method": "r²SCAN+rVV10", "program": "dft", "energy_above_hull_meV_per_atom": 233, "magnetic_order": "none"}, "notes_on_the_results": {"notes": ["The layer's gap comes out indirect, with its valence top at a point near k = (0.43, −0.22) and its conduction bottom at k = (0.5, 0), but by under 0.1 eV, too little for the method to settle.", "In HSE06, by the DFT code, at the same positions and without spin–orbit coupling, the layer's gap is 3.47 eV, direct or nearly so. The crystal's gap in HSE06 is 3.42 eV.", "In the DFT code's r²SCAN+rVV10, the layer's gap is 2.68 eV with spin–orbit coupling and 2.68 eV without."]}, "run_times": {"this_property": ["r²SCAN+rVV10 single point, 12 runs (34 atoms): from 7 s (12 k-points, cell with vacuum) to 17 s (45 k-points) on 16 vCPUs (AMD EPYC), summing to 2.6 min.", "r²SCAN+rVV10 relaxation in a fixed cell, 6 runs (34 atoms): from 25 s (15 k-points, cell with vacuum, 7 steps) to 30 s (15 k-points, cell with vacuum, 8 steps) on 16 vCPUs (AMD EPYC), summing to 2.7 min.", "r²SCAN+rVV10 single point with band energies, 4 runs (34 atoms, 15 k-points, cell with vacuum): from 22 s (bands at 24 k-points) to 38 s (bands at 45 k-points) on 16 vCPUs (AMD EPYC), summing to 1.9 min.", "HSE06 single point with band energies (34 atoms, 15 k-points, bands at 3 k-points, cell with vacuum): 52 s on 32 vCPUs (AMD EPYC).", "HSE06 single point with band energies (34 atoms, 30 k-points, bands at 2 k-points): 59 s on 16 vCPUs (AMD EPYC).", "r²SCAN+rVV10+SOC single point with band energies (34 atoms, 12 k-points, bands at 11 k-points, cell with vacuum): 59 s on 16 vCPUs (AMD EPYC).", "Together these used 2.9 vCPU-hours."]}}